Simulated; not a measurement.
{"formula": "Mg2RhAu", "space_group": "P4/mmm", "property": "phonon-limited electrical resistivity", "method": {"name": "Harmonic phonons and their coupling to the electrons by linear response in r²SCAN, without spin–orbit coupling, and then the Boltzmann equation, whose result our own script scales to the converged plasma energy", "program": "dft", "known_error": "In our tests it gave 0.35 to 1.6 times the measured resistivities of 37 compounds, and typically 0.85 times."}, "notes": ["The mesh of phonons stands for a supercell 11 Å wide. The electrons' smearing of 0.4 eV, with which the phonons were calculated, can hide a weak charge-density wave. For the sums over the Fermi surface, the phonons and their coupling were interpolated onto a much denser mesh.", "The resistivity that is given without an axis is the inverse of the conductivity's mean over directions, the mean free path is a mean too, and the plasma energy a root mean square.", "Spin–orbit coupling is left out, which may matter with Au.", "In our tests on 20 superconductors, λ in r²SCAN was typically 1.5 times the value inferred from experiment."], "caution": "Some of these results are doubtful; see the notes after them.", "structure": {"cell": {"a": 3.238, "c": 6.075}, "sites": [["Mg", "2g", 0, 0, 0.234], ["Rh", "1c", 0.5, 0.5, 0], ["Au", "1d", 0.5, 0.5, 0.5]], "relaxed_in": "r²SCAN", "starting_structure": "a calculated one from the Open Quantum Materials Database"}, "values": {"resistivity_300K_microohm_cm": 6.0, "resistivity_by_axis_300K_microohm_cm": {"a": 6.5, "c": 5.2}, "resistivity_rise_300K_percent_per_K": 0.36, "resistivity_77K_microohm_cm": 1.1, "resistivity_of_8nm_wire_along_best_of_three_axes_300K_microohm_cm": 21, "current_weighted_mean_free_path_300K_nm": 29, "drude_lifetime_300K_fs": 28, "electronic_thermal_conductivity_by_wiedemann_franz_300K_W_per_m_K": 120, "plasma_energy_eV": 5.4, "plasma_energy_by_axis_eV": {"a": 5.4, "c": 5.3}, "root_mean_square_fermi_speed_1e6_m_per_s": 0.84, "states_of_both_spins_at_fermi_level_per_eV_per_atom": 0.25, "electron_phonon_coupling_lambda": 0.15, "transport_electron_phonon_coupling": 0.16, "phonon_energy_below_which_half_of_the_transport_coupling_lies_meV": 9.3, "phonon_energy_below_which_half_of_the_resistivity_at_77K_lies_meV": 8.8}, "ground_state": {"method": "r²SCAN", "program": "dft", "energy_above_hull_meV_per_atom": 0, "magnetic_order": "none"}, "notes_on_the_results": {"notes": ["The density of states is averaged over much less than 0.1 eV, and a mean over that range differs from it.", "In μΩ cm, the resistivity is 1207 times the transport coupling, λ_tr, over the square of the plasma energy in eV, times 0.96 for how fully 300 K excites the phonons, and times 0.94 for the rest: the current favours the states that scatter least, and the bands change within kT of the Fermi level. The rise with temperature and the value at 77 K are by Ziman's formula, which at 77 K lay 10 to 80% above the full Boltzmann equation in our tests.", "The wire is a square one along a, the best of three directions at right angles, whose walls scatter every electron diffusely. Wires in other directions may differ: in our two tests on cubic metals, they gave up to 7% more in NiAl, and about twice as much in ReO₃.", "The mean free path isn't scaled to the converged plasma energy, and its convergence with the mesh for the Fermi surface wasn't checked. With an eighth of the points on the mesh for the Fermi surface, the resistivity comes out within 1%, and the wire's differs by 1%. The full mesh's density of states is within 3% of the converged one. The phonons' own mesh wasn't refined. At q = (0, 0, 0.5), q = (0.5, 0, 0), q = (0.5, 0, 0.5) and q = (0.5, 0.5, 0) in the reciprocal axes of the cell that is given, where a distortion would double the primitive cell, the phonons are merely interpolated, so an instability there could be missed.", "The remaining notes are on the crystal's structure and ground state.", "Learned potentials relaxed some other structures of this formula and put them higher, and DFT didn't calculate them, so one may still be lower."]}, "run_times": {"this_property": ["r²SCAN single point (4 atoms, 150 k-points): 4 s on 4 vCPUs (Intel Xeon).", "r²SCAN relaxation (4 atoms, 576 k-points, 3 steps): 9 s on 4 vCPUs (Intel Xeon).", "r²SCAN relaxation (4 atoms, 3,388 k-points, 4 steps): 11 s on 16 vCPUs (Intel Xeon).", "r²SCAN DFPT electron–phonon coupling with its ground state, Boltzmann resistivity and Eliashberg equations (4 atoms, 486 k-points, 18-point q-mesh, 9,216-point fine k- and q-mesh): 34 min on 16 vCPUs (Intel Xeon).", "Together these used 9.2 vCPU-hours."]}}